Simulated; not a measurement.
{"formula": "LaZn5", "space_group": "P6/mmm", "property": "electron–phonon coupling and superconductivity", "method": {"name": "Harmonic phonons and their coupling to the electrons by linear response in r²SCAN, without spin–orbit coupling, and then the isotropic Eliashberg equations, with an assumed μ* of 0.13, the conventional value (arXiv:cond-mat/9604124), which we take at the phonons' root mean square energy", "program": "dft", "known_error": "In our tests on 39 superconductors it gave 0.3 to 5.5 times the measured transition temperature, and typically 1.3 times, on 20 its λ was typically 1.5 times the value inferred from experiment, and a few metals that hardly superconduct, or don't, got transitions of up to 12 K."}, "notes": ["The mesh of phonons stands for a supercell 13 Å wide. The electrons' smearing of 0.4 eV, with which the phonons were calculated, can hide a weak charge-density wave. For the sums over the Fermi surface, the phonons and their coupling were interpolated onto a much denser mesh.", "Our own script gets the gap at 0 K, which is Δ and not 2Δ, from the isotropic transition by Mitrović's fit, the coherence length from that gap, and the penetration depth from λ and the plasma energy, as means over directions for a crystal without defects."], "caution": "Some of these results are doubtful; see the notes after them.", "values": {"electron_phonon_coupling_lambda": 0.55, "lambda_by_the_element_that_moves": {"La": 0.14, "Zn": 0.41}, "three_lowest_branches_share_of_lambda_percent": 43, "most_strongly_coupled_share_of_the_zone_that_gives_half_of_lambda_percent": 31, "superconducting_temperature_K": 1.2, "superconducting_temperature_at_other_mu_star_K": {"0.10": 1.9, "0.16": 0.68}, "superconducting_temperature_anisotropic_K": 1.4, "superconducting_temperature_by_mcmillans_formula_K": 1.4, "superconducting_temperature_by_allen_and_dynes_formula_K": 1.4, "superconducting_gap_meV": 0.18, "gap_spread_percent": 82, "london_penetration_depth_nm": 57, "coherence_length_nm": 450, "sommerfeld_coefficient_with_phonon_enhancement_mJ_per_K2_per_mol_of_formula_units": 7.9, "states_of_both_spins_at_fermi_level_per_eV_per_atom": 0.36, "plasma_energy_eV": 4.3, "root_mean_square_fermi_speed_1e6_m_per_s": 0.6, "coupling_weighted_logarithmic_mean_phonon_energy_meV": 10, "coupling_weighted_root_mean_square_phonon_energy_meV": 13, "lambda_times_mean_square_phonon_energy_meV2": 88, "phonon_energy_below_which_half_of_lambda_lies_meV": 11, "highest_phonon_energy_meV": 29}, "structure": {"cell": {"a": 5.423, "c": 4.205}, "sites": [["La", "1a", 0, 0, 0], ["Zn", "2c", "1/3", "2/3", 0], ["Zn", "3g", 0.5, 0, 0.5]], "relaxed_in": "r²SCAN", "starting_structure": "a measured one from the Crystallography Open Database"}, "ground_state": {"method": "r²SCAN", "program": "dft", "energy_above_hull_meV_per_atom": 1, "magnetic_order": "none"}, "notes_on_the_results": {"notes": ["The anisotropic transition temperature is from equations that let the gap vary over the Fermi surface, and follow the density of states away from the Fermi level. At a quarter of that temperature, the middle 90% of the states at the Fermi level have gaps of 0.12 to 0.28 meV, a spread of 82% of their mean.", "With an eighth of the points on the mesh for the Fermi surface, λ comes out 3% lower, and the transition within 0.1 K. The full mesh's density of states is within 3% of the converged one. The phonons' own mesh wasn't refined. The phonons were calculated directly at none of the wavevectors that would double the primitive cell, so an instability there could be missed.", "The remaining notes are on the crystal's structure and ground state.", "Learned potentials relaxed some other structures of this formula and put them higher, and DFT didn't calculate them, so one may still be lower."]}, "run_times": {"this_property": ["r²SCAN single point, 2 runs (6 atoms): 7 s (150 k-points) and 10 s (972 k-points) on 4 vCPUs (AMD EPYC).", "r²SCAN relaxation (6 atoms, 441 k-points, 2 steps): 8 s on 4 vCPUs (AMD EPYC).", "r²SCAN DFPT electron–phonon coupling with its ground state, Boltzmann resistivity and Eliashberg equations (6 atoms, 9×9×9 k-mesh, 3×3×3 q-mesh, 20×20×20 fine k- and q-mesh): 74 min on 60 vCPUs (Intel Xeon).", "Together these used 74 vCPU-hours."]}}